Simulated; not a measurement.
{"formula": "InPS4", "space_group": "P2_1/c", "property": "refractive index and optical absorption", "method": {"name": "r²SCAN+rVV10 by independent particles, moved to HSE06's gap, without excitons, local fields, phonons or spin–orbit coupling", "program": "dft", "known_error": "In our tests on 54 crystals with direct gaps over 1.2 eV, it missed the refractive index measured below the gap by 3% on average, while Abbe numbers were about a quarter too high, and absorption near the edge was often only half the measured."}, "notes": ["Local fields would lower the index and the absorption most for light polarised perpendicular to its layers. In our tests on four layered semiconductors, that index less the one within the layers was 0.2 to 0.6 too high, so a large birefringence may be half the real one, and a small one many times too small or of the wrong sign.", "The onsets share the error of HSE06's gap. In our tests on 150 semiconductors to which it gave 1 to 4 eV, HSE06 missed the measured gap by 0.3 eV on average, and was up to about 1 eV too narrow in ionic ones.", "Coordinates of k are in the reciprocal axes of the conventional cell.", "The remaining notes are on the crystal's structure and ground state.", "The gap in r²SCAN+rVV10 is typically 20 to 30% too narrow, by our tests."], "caution": "The crystal's structure or ground state is in some doubt; see the notes after the results.", "structure": {"cell": {"a": 8.393, "b": 8.218, "c": 11.914, "beta": 134.8}, "sites": [["In", "4e", 0.1212, 0.0238, 0.3812], ["P", "4e", 0.1554, 0.2574, 0.6495], ["S", "4e", 0.1827, 0.7597, 0.982], ["S", "4e", 0.2351, 0.2146, 0.0224], ["S", "4e", 0.2814, 0.0446, 0.7764], ["S", "4e", 0.3035, 0.034, 0.2848]], "relaxed_in": "r²SCAN+rVV10", "starting_structure": "a guess, made by putting other elements into another crystal's structure, and relaxing or resizing it with learned potentials"}, "values": {"refractive_index_at_long_wavelengths": 2.3, "electronic_permittivity": 5.28, "refractive_index_at_589_nm": 2.4, "refractive_index_at_589_nm_by_polarisation": {"at 64° from c": 2.3, "along b": 2.44, "at 19° from a": 2.47}, "birefringence_at_long_wavelengths": 0.152, "birefringence_at_589_nm": 0.176, "abbe_number": 16, "onset_of_direct_absorption_at_1_per_μm_eV": 3.47, "onset_above_band_gap_eV": 0.58, "onset_of_direct_absorption_at_10_per_μm_eV": 4.04, "direct_absorption_at_589_nm_per_μm": 0, "efficiency_of_an_ideal_solar_cell_0.5_μm_thick_by_direct_absorption_percent": 1.4}, "measured": ["Measured on InPS4 (I-4): refractive index 2.4253 (at 508.6 nm, in the basal plane).", "Measured on InPS4 (I-4): refractive index 2.3963 (at 546 nm, in the basal plane).", "Measured on InPS4 (I-4): refractive index 2.475 (at 546 nm, along c).", "Measured on InPS4 (I-4): refractive index 2.3495 (at 643.8 nm, in the basal plane)."], "ground_state": {"method": "r²SCAN+rVV10", "program": "dft", "energy_above_hull_meV_per_atom": 24, "magnetic_order": "none"}, "notes_on_the_results": {"notes": ["Every transition is moved up by 0.73 eV, which makes the least direct gap 2.89 eV, as in HSE06. That is also its band gap.", "The transition across r²SCAN+rVV10's least direct gap, at the zone-boundary point k = (0.5, 0, −1), is forbidden or nearly so: its Kane energy 2|p|²/m is under 0.01 eV. The first transition at that point whose mean Kane energy is 1 eV or more lies 1.25 eV higher.", "Direct absorption that is under 1 per μm, but can still matter in a thick piece, begins at the least direct gap of 2.89 eV.", "Some polarisation reaches 1 per μm at 3.42 eV, and at 3.61 eV all of them do, a spread of 0.20 eV. The first polarisation lies nearly perpendicular to the ab plane and the last along b, 90° apart.", "Up to 10 eV, the mean ε₂, smoothed by 0.1 eV, has peaks of 8.3 at 6.1 eV and 7.5 at 8.6 eV.", "Sunlight (AM1.5G) offers 2.5 mA/cm² above the band gap of 2.89 eV, of which a film 500 nm thick on a mirror, with no reflection at its front, absorbs 0.6. With only the radiative loss of a perfect absorber with that gap, a film's efficiency would be 1.4%.", "The remaining notes are on the crystal's structure and ground state.", "Another structure of this formula, a measured one (COD 2106498) in space group I-4, lies 23 meV per atom below the crystal."]}, "run_times": {"this_property": ["HSE06 single point with band energies (24 atoms, 3×3×3 k-mesh, bands at 7 k-points): 24 s on 32 vCPUs (AMD EPYC).", "r²SCAN+rVV10 single point with independent-particle optics (24 atoms, 36 k-points, 18-point k-mesh for the optics, 191 bands, k·p interpolation between the k-points): 22 s on 16 vCPUs (AMD EPYC).", "r²SCAN+rVV10 single point with independent-particle optics (24 atoms, 36 k-points, 1 k-point for the optics, 42 empty bands): 21 s on 16 vCPUs (AMD EPYC).", "Together these used 24 vCPU-minutes."]}}